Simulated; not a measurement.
{"formula": "C19H18FNO", "space_group": "P2_1", "property": "orbital make-up of the electronic states", "method": {"name": "r²SCAN+rVV10, with Löwdin's projections of the states", "program": "our DFT code", "known_error": "In our tests on 61 crystals, our DFT code and VASP agreed within 0.05 eV on a centre and 1 point on a share nine times in ten, but another choice of orbitals often changes a share by 10 to 60% of itself, and typically moves a centre by 0.1 eV, or by 0.3 for an early metal's d and 0.7 for a metal's p."}, "notes": ["Our DFT code projects the states on free atoms' orbitals, made orthogonal by Löwdin's method, and our own script averages over energy, so counts and shares are approximate.", "A shell's centre is the mean energy of the middle 80% of its filled states, over all its element's atoms, and its marks are the means around their 10% and 90% points. Its count includes its share of the bonds, so a formally empty shell has one too.", "Energies are from the valence-band top, and states are counted down to −12 eV. A shell may have gaps between its marks, so its centre is a mean and needn't be a level. Weight in a distant band can pull a mark far out, and the centre too.", "The shares of the highest filled and the lowest empty state are means over any states that are degenerate with them. Those within 0.3 eV can differ, since a flatter band nearby can outweigh that state.", "The rest of the states lies in shells that aren't named, such as most elements' outer s, or in no orbital, as between the atoms.", "The remaining notes are on the crystal's structure and ground state.", "In a crystal of molecules, the gap in r²SCAN+rVV10 was typically 35 to 45% narrower than by G₀W₀ in our tests."], "caution": "Some of these results are doubtful; see the notes after them.", "structure": {"cell": {"a": 7.723, "b": 10.284, "c": 9.175, "beta": 95.05}, "sites": [["C", "2a", 0.0039, 0, 0.3422], ["C", "2a", 0.0442, 0.3436, 0.9055], ["C", "2a", 0.0938, 0.9316, 0.109], ["C", "2a", 0.1173, 0.0097, 0.2335], ["C", "2a", 0.1335, 0.4122, 0.672], ["C", "2a", 0.1338, 0.426, 0.2858], ["C", "2a", 0.1539, 0.8942, 0.8468], ["C", "2a", 0.1572, 0.3338, 0.7957], ["C", "2a", 0.2083, 0.7843, 0.7878], ["C", "2a", 0.2238, 0.942, 0.9953], ["C", "2a", 0.2256, 0.6518, 0.3749], ["C", "2a", 0.2668, 0.5256, 0.3339], ["C", "2a", 0.3407, 0.6963, 0.8647], ["C", "2a", 0.3565, 0.7355, 0.4304], ["C", "2a", 0.3777, 0.7311, 0.026], ["C", "2a", 0.3963, 0.8777, 0.0443], ["C", "2a", 0.4292, 0.0703, 0.6015], ["C", "2a", 0.4405, 0.4859, 0.3448], ["C", "2a", 0.4713, 0.1945, 0.5557], ["H", "2a", 0.0214, 0.0633, 0.4369], ["H", "2a", 0.0226, 0.0672, 0.8116], ["H", "2a", 0.0643, 0.283, 1.0025], ["H", "2a", 0.0918, 0.6853, 0.3672], ["H", "2a", 0.1511, 0.7553, 0.6808], ["H", "2a", 0.2232, 0.4066, 0.588], ["H", "2a", 0.2215, 0.0804, 0.2441], ["H", "2a", 0.2645, 0.2656, 0.8077], ["H", "2a", 0.27, 0.6975, 0.0862], ["H", "2a", 0.2953, 0.5957, 0.8524], ["H", "2a", 0.2946, 0.0388, 0.5944], ["H", "2a", 0.3231, 0.8326, 0.4639], ["H", "2a", 0.3699, 0.2574, 0.5065], ["H", "2a", 0.4348, 0.9048, 0.1578], ["H", "2a", 0.4614, 0.7, 0.8094], ["H", "2a", 0.4708, 0.3882, 0.3112], ["H", "2a", 0.4948, 0.9152, 0.9761], ["H", "2a", 0.4939, 0.6813, 0.0729], ["O", "2a", 0.162, 0.3099, 0.3062], ["N", "2a", 0.0195, 0.9727, 0.7807], ["F", "2a", 0.2566, 0.0784, 0.9785]], "relaxed_in": "r²SCAN+rVV10", "starting_structure": "a measured one from the Crystallography Open Database"}, "values": {"filled_shells": {"C 2p": {"electrons_per_atom": 2.8, "centre_eV": -4.6, "lower_mark_eV": -9.3, "upper_mark_eV": -1.0}, "H 1s": {"electrons_per_atom": 0.7, "centre_eV": -5.43, "lower_mark_eV": -9.7, "upper_mark_eV": -2.5}, "O 2p": {"electrons_per_atom": 4.6, "centre_eV": -2.91, "lower_mark_eV": -6.3, "upper_mark_eV": -0.6}, "N 2p": {"electrons_per_atom": 3.8, "centre_eV": -5.85, "lower_mark_eV": -10.4, "upper_mark_eV": -0.6}, "F 2p": {"electrons_per_atom": 5.3, "centre_eV": -4.91, "lower_mark_eV": -8.0, "upper_mark_eV": -2.5}}, "shares_within_0.3_eV_of_the_valence_band_top_percent": {"C 2p": 63, "N 2p": 20, "O 2p": 8, "H 1s": 6, "the rest": 2}, "shares_within_0.3_eV_of_the_conduction_band_bottom_percent": {"C 2p": 79, "O 2p": 11, "N 2p": 4, "H 1s": 2, "the rest": 5}, "shares_of_the_highest_filled_state_percent": {"C 2p": 64, "N 2p": 20, "O 2p": 8, "H 1s": 6, "the rest": 2}, "shares_of_the_lowest_empty_state_percent": {"C 2p": 79, "O 2p": 11, "N 2p": 3, "H 1s": 2, "the rest": 5}}, "ground_state": {"method": "r²SCAN+rVV10", "program": "our DFT code", "energy_above_hull_meV_per_atom": 186, "magnetic_order": "none"}, "notes_on_the_results": {"notes": ["What a shell has below the lowest energy that is counted, as in the 2s bands of N, O and F, is left out, so its count can be short. That limit may run through a band here, so the marks and centres of N 2p may depend on it."]}, "run_times": {"this_property": ["Our DFT code, r²SCAN+rVV10 single point with density of states (80 atoms, 36 k-points, 288-point k-mesh for the density of states): 6.8 min on 16 vCPUs (Intel Xeon)."]}}